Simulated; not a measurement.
{"formula": "Fe3Al", "space_group": "Fm-3m", "property": "relaxed structure and ground state", "method": {"name": "LAK", "program": "VASP 6.6.1", "in_general": "The crystal is relaxed with density functional theory in VASP, a plane-wave PAW code, using LAK, a meta-GGA functional, with spin. DFT starts from a learned potential's guess (PET-MAD or PET-OMat) where that lies near the starting structure, and from the starting structure too where the guess goes far. A few collinear magnetic orders are tried wherever a moment survives, and the relaxation keeps the starting symmetry unless such an order lowers it. All this is at 0 K, for perfectly ordered crystals, without zero-point energy, spin–orbit coupling, a Hubbard U or long-range dispersion forces. VASP gives the energies, forces and stresses, and our own optimiser moves the atoms and the cell, with the stress corrected for the finite cutoff."}, "structure": {"cell": {"a": 5.914}, "sites": [["Fe", "4a", 0, 0, 0], ["Fe", "8c", 0.25, 0.25, 0.25], ["Al", "4b", 0.5, 0.5, 0.5]], "relaxed_in": "LAK", "starting_structure": "a calculated one from the Materials Project", "before_relaxation": {"space_group": "Fm-3m", "cell": {"a": 5.774}, "sites": [["Fe", "4a", 0, 0, 0], ["Fe", "8c", 0.25, 0.25, 0.25], ["Al", "4b", 0.5, 0.5, 0.5]]}}, "values": {"volume_Å3_per_atom": 12.93, "density_g_per_cm3": 6.25, "formation_energy_eV_per_atom": -0.067, "band_gap_eV": 0.0, "magnetic_order": "ferromagnetic", "net_spin_moment_μB_per_formula_unit": 8.17, "largest_atomic_spin_moment_μB": 2.97}, "notes_on_the_results": {"notes": ["Relaxed Fe₃Al: space group Fm-3m, 4 atoms in the primitive cell, 12.93 Å³ per atom, 6.25 g/cm³", "Neighbours: Fe1 has 8 Fe at 2.56 Å and 6 Al at 2.96 Å. Fe2 has 10 Fe (4 at 2.56 and 6 at 2.96 Å) and 4 Al at 2.56 Å. Al has 14 Fe (8 at 2.56 and 6 at 2.96 Å).", "Formation energy: −0.067 eV per atom, from ferromagnetic bcc Fe (space group Im-3m) and fcc Al (space group Fm-3m).", "Magnetism: ferromagnetic, with a net moment of 8.17 μB per formula unit (μ₀M = 1.840 T). The moments within atomic spheres, whose radii are about 0.4 of each atom's shortest bond and so grow with it, are Fe1 2.87, Fe2 2.97, Al −0.09 μB.", "This is the lowest state found from nine collinear starts. On the structure relaxed from parallel spins, rougher runs with fewer k-points give the states these energies in meV per Fe, by the share of pairs that are opposed: parallel, 0; 1/4 of Fe1–Fe2 at 2.56 Å and 1/3 of Fe2–Fe2 at 2.96 Å, +138; 1/4 of Fe1–Fe2 at 2.56 Å and half of Fe2–Fe2 at 2.96 Å, +188; all of Fe1–Fe2 at 2.56 Å and none of Fe2–Fe2 at 2.96 Å, +564. With each relaxed and with the full k-points, the best other state of short period lies 160 meV per Fe higher. An order that turns over less often, as with two layers up and two down, or unevenly, as with one spin in four, lies closer to parallel spins, at +105 meV per Fe with the full k-points, but isn't counted as the best other state. The list leaves out further states, from +240 up.", "Band gap (LAK): none, so it is a metal. The density of states at the Fermi level, averaged over about 0.1 eV, is 1.00 per eV per atom. Its spin polarisation is 70%, in favour of the minority spin."]}, "run_times": {"this_calculation": ["VASP, LAK single point, 10 runs (light settings): from 36 s (4 atoms, 432 k-points) to 5.1 min (8 atoms, 216 k-points, spin-polarised) on 4 vCPUs (AMD EPYC), summing to 24 min.", "VASP, LAK single point, 3 runs (spin-polarised): from 7.1 min (16 atoms, 108 k-points, light settings) to 28 min (16 atoms, 210 k-points) on 16 vCPUs, summing to 42 min.", "The learned potential PET-OMat, finite-difference Hessian to precondition DFT's relaxation, 7 runs: from 7 s (8 atoms) to 11 s (16 atoms) on 4 vCPUs, summing to 63 s.", "VASP, LAK relaxation (4 atoms, 432 k-points, spin-polarised, 5 steps): 4.8 min on 4 vCPUs (AMD EPYC).", "VASP, LAK relaxation, 5 runs (spin-polarised): from 8.0 min (4 atoms, 13×13×13 k-mesh, 3 steps) to 96 min (16 atoms, 96 k-points, 10 steps) on 16 vCPUs (AMD EPYC), summing to 2.7 h.", "VASP, LAK relaxation (16 atoms, 210 k-points, spin-polarised, 6 steps): 37 min on 32 vCPUs (AMD EPYC).", "VASP, LAK single point with band energies (4 atoms, 13×13×13 k-mesh, bands at 83 k-points, spin-polarised): 6.5 min on 16 vCPUs (Intel Xeon).", "Together these used 79 vCPU-hours."]}}